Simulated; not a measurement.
{"property": "segregation of a dopant, solute or vacancy to a planar fault", "host": "Ir", "host_structure": "fcc", "fault": "coherent twin boundary on (1 1 1)", "guest": "Nb on a site of Ir", "series": ["Guests on sites of Ir at the coherent twin boundary on (1 1 1) in fcc Ir"], "definition": "A segregation energy is that of the cell with the guest at a site, less that with it at the reference, 8.9 Å from the fault's middle. A negative one means that the fault binds the guest.", "method": "r²SCAN, with plane waves and PAW, in a fixed periodic cell of 192 sites, in which the faults lie 18 Å apart and the guest 9.4 Å from its images. The learned potential PET-MAD, which knows no charge, relaxed 15 starts, with the guest or its neighbours pushed off each site. r²SCAN relaxed every atom, from each ideal site, keeping each start's symmetry. The plane waves faded out smoothly about a cutoff of 570 eV, with Gaussian smearing of 0.2 eV, and energies are taken to zero width. It was relaxed on 4×4×1 k-points, and its energy is on 7×7×2. The DFT code's search for lower electronic states ran on each final structure, on the coarser mesh, and included magnetic ones. PBEsol and RPBE repeated the main sites as single points on r²SCAN's structures, at 330 and 330 eV. The structures were scaled by 0.996 for PBEsol and 1.011 for RPBE, which brings the pure host to that functional's own volume. There is no spin–orbit coupling, and no vibration or temperature. Neighbours are listed out to 3.32 Å, or to 1.22 times the nearest one's distance if that is more.", "known_errors": "No segregation energy has been checked directly. The changes that they imply in an intrinsic fault's energy missed their check against four measured alloys of Cu and Ag, with 5 to 10% of solute: all fell, as measured, but the median error was 75% (8 mJ/m²), and the three of Cu fell too far. Wider or longer cells, or denser k-meshes, moved the energies of ten substitutional solutes in nonmagnetic elemental metals by 0.005 eV (5%) on average, and at most by 0.02. Larger cells weren't tried in compounds. A search with three times the starts and no symmetry changed one of 13 cases drawn at random, none of them an interstitial, by over 0.01 eV. That was Ni in TiN, by 0.06, which can leave its site in several directions. A metal's expansion is an estimate, corrected by the finer mesh's stress and a guessed stiffness, and can differ by 0.05 Å from its relaxed structure's.", "doubts": ["Some of these results are doubtful; see the notes after them."], "segregation_energy_on_the_site_nearest_the_fault's_middle_eV": {"r2SCAN": -0.116, "PBEsol": -0.118, "RPBE": -0.107}, "agreement": "The methods agree on the sign. They span 0.011, or 10% of their mean size.", "lowest_site_near_the_fault": {"height_ang": -2.23, "segregation_energy_eV": {"r2SCAN": -0.174, "PBEsol": -0.156, "RPBE": -0.146}}, "sites": [{"height_ang": 0.0, "segregation_energy_eV": {"r2SCAN": -0.116, "PBEsol": -0.118, "RPBE": -0.107}, "r2SCAN": {"without_the_guest": {"stacking": "hexagonal", "neighbours_ang": "6 Ir at 2.719, 6 Ir at 2.727", "bader_charge_e": -0.02}, "neighbours_ang": "6 Ir at 2.712, 6 Ir at 2.729", "move_off_the_site_ang": 0.0, "bader_charge_e": 1.62, "segregation_on_the_coarser_mesh_eV": -0.135}}, {"height_ang": -2.23, "segregation_energy_eV": {"r2SCAN": -0.174, "PBEsol": -0.156, "RPBE": -0.146}, "r2SCAN": {"without_the_guest": {"stacking": "cubic", "neighbours_ang": "3 Ir at 2.710, 6 Ir at 2.719, 3 Ir at 2.727", "bader_charge_e": 0.01}, "neighbours_ang": "6 Ir at 2.710, 3 Ir at 2.716, 3 Ir at 2.745", "move_off_the_site_ang": 0.04, "bader_charge_e": 1.64, "segregation_on_the_coarser_mesh_eV": -0.153}}, {"height_ang": -4.44, "segregation_energy_eV": {"r2SCAN": 0.027}, "r2SCAN": {"without_the_guest": {"stacking": "cubic", "neighbours_ang": "3 Ir at 2.710, 9 Ir at 2.720", "bader_charge_e": 0.0}, "neighbours_ang": "9 Ir at 2.713, 3 Ir at 2.722", "move_off_the_site_ang": 0.01, "bader_charge_e": 1.63, "segregation_on_the_coarser_mesh_eV": 0.024}}, {"height_ang": -6.66, "segregation_energy_eV": {"r2SCAN": 0.04}, "r2SCAN": {"without_the_guest": {"stacking": "cubic", "neighbours_ang": "12 Ir at 2.720", "bader_charge_e": 0.0}, "neighbours_ang": "6 Ir at 2.713, 3 Ir at 2.720, 3 Ir at 2.728", "move_off_the_site_ang": 0.0, "bader_charge_e": 1.63, "segregation_on_the_coarser_mesh_eV": 0.052}}, {"height_ang": -8.88, "role": "the reference", "stands_at_eV": 0.0, "r2SCAN": {"without_the_guest": {"stacking": "cubic", "neighbours_ang": "12 Ir at 2.719", "bader_charge_e": 0.0}, "neighbours_ang": "6 Ir at 2.713, 6 Ir at 2.723", "move_off_the_site_ang": 0.0, "bader_charge_e": 1.63}}], "change_in_the_fault's_energy_for_each_percent_of_those_sites_mJ_per_m2": {"about": "It's an estimate for dilute guests spread at random, with no segregation. One part sums the energies on the 5 atomic planes of Ir nearest the fault, and is uncertain by about 5.0, from the reference alone. The other is from the fault's own stress, as each per cent changes the lattice by +0.065%, taken as alike along all axes.", "r2SCAN": -10.8, "its_parts": {"from_the_sites": -10.3, "from_the_lattice": -0.6}}, "relaxation_volume_at_the_reference_from_the_cell's_pressure_r2SCAN_ang3": 2.8, "clean_fault_r2SCAN": {"energy_mJ_per_m2": 203, "expansion_along_the_normal_ang": 0.0, "volume_for_each_site_ang3": 14.22}, "perfect_crystal_r2SCAN": {"space_group": "Fm-3m (225)", "unstrained_cell_to_which_the_indices_refer": {"a_ang": 3.845, "b_ang": 3.845, "c_ang": 3.845, "alpha": 90.0, "beta": 90.0, "gamma": 90.0}, "bulk_modulus_at_fixed_shape_and_sites_GPa": 377}, "structures_r2SCAN": {"about": "The atoms are those nearest the guest, in Å from it, with z along the fault's normal.", "cell_ang": [[8.157, -4.709, 0.0], [0.0, 9.419, 0.0], [0.0, 0.0, 35.528]], "at_a_height_of_0.0_ang": ["Nb 0.000 0.000 0.000", "Ir -1.356 0.783 -2.215", "Ir -1.356 0.783 2.215", "Ir 0.000 -1.566 -2.215", "Ir 0.000 -1.566 2.215", "Ir 1.356 0.783 -2.215", "Ir 1.356 0.783 2.215", "Ir 1.364 2.363 0.000", "Ir 2.729 0.000 0.000", "Ir -1.365 -2.363 0.000", "Ir 1.365 -2.363 0.000", "Ir -2.729 0.000 0.000", "Ir -1.364 2.363 0.000", "Ir -2.717 -1.569 -2.229", "Ir -2.717 -1.569 2.229", "Ir 2.717 -1.569 -2.229", "Ir 2.717 -1.569 2.229", "Ir 0.000 3.138 -2.229", "Ir 0.000 3.138 2.229", "Ir -1.357 -0.784 -4.435", "Ir -1.357 -0.784 4.435", "Ir 0.000 1.567 -4.435", "Ir 0.000 1.567 4.435", "Ir 1.357 -0.784 -4.435", "Ir 1.357 -0.784 4.435", "Ir 4.078 2.355 0.000", "Ir 0.000 -4.709 0.000", "Ir -4.078 2.355 0.000", "Ir 4.076 0.787 -2.233", "Ir 4.076 0.787 2.233"], "at_the_reference": ["Nb 0.000 0.000 0.000", "Ir 1.357 2.350 0.000", "Ir 2.713 0.000 0.000", "Ir -1.357 -2.350 0.000", "Ir 1.357 -2.350 0.000", "Ir -2.713 0.000 0.000", "Ir -1.357 2.350 0.000", "Ir 1.360 0.785 -2.224", "Ir -1.360 -0.785 2.224", "Ir 1.360 -0.785 2.224", "Ir 0.000 -1.571 -2.224", "Ir 0.000 1.571 2.224", "Ir -1.360 0.785 -2.224", "Ir 2.719 1.570 2.220", "Ir -2.719 -1.570 -2.220", "Ir 0.000 -3.139 2.220", "Ir 2.719 -1.570 -2.220", "Ir -2.719 1.570 2.220", "Ir 0.000 3.139 -2.220", "Ir 4.078 2.355 0.000", "Ir 0.000 4.709 0.000", "Ir 4.078 -2.355 0.000", "Ir 2.721 -3.139 2.223", "Ir 1.358 -3.926 -2.223", "Ir -1.358 3.926 2.223", "Ir -2.721 3.139 -2.223", "Ir 1.358 0.784 4.446", "Ir -1.358 -0.784 -4.446", "Ir 0.000 -1.568 4.446", "Ir 1.358 -0.784 -4.446"]}, "notes_on_the_results": {"doubts": ["The two farthest sites differ by 0.040 eV, or 23% of the largest energy near the fault, so the reference is that uncertain."]}, "run_times": ["r²SCAN relaxation of the perfect crystal, in the DFT code (1 atoms): 14 s on 8 vCPUs (AMD EPYC).", "r²SCAN relaxation of a fault, with single points of it and of the perfect crystal, in the DFT code, in which at least one calculation stopped for want of memory (16 atoms): 831 s on 16 vCPUs (AMD EPYC).", "a search of a guest's sites and forms on the learned potential PET-MAD (192 atoms): 88 s on 16 vCPUs (AMD EPYC).", "r²SCAN runs of the wide cell without a guest, in the DFT code (192 atoms): 162 s on 16 vCPUs (AMD EPYC).", "r²SCAN runs of the wide cell without a guest, in the DFT code (192 atoms): 569 s on 32 vCPUs (AMD EPYC).", "r²SCAN relaxation and single point of a guest at one site, in the DFT code, 5 runs (192 atoms): 2,183 to 2,957 s each on 32 vCPUs (AMD EPYC).", "PBEsol search for the perfect crystal's volume, in the DFT code (1 atoms): 5 s on 8 vCPUs (AMD EPYC).", "PBEsol single points on r²SCAN's structures, in the DFT code, 3 runs (192 atoms): 662 to 2,410 s each on 16 vCPUs (AMD EPYC, Intel Xeon).", "RPBE search for the perfect crystal's volume, in the DFT code (1 atoms): 4 s on 8 vCPUs (AMD EPYC).", "RPBE single points on r²SCAN's structures, in the DFT code, 3 runs (192 atoms): 772 to 2,755 s each on 16 vCPUs (AMD EPYC, Intel Xeon)."]}